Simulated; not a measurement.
{"formula": "Ba2SnSbP", "space_group": "P2_1/m", "property": "refractive index and optical absorption", "method": {"name": "r²SCAN+rVV10 by independent particles, moved to HSE06's gap, without excitons, local fields, phonons or spin–orbit coupling", "program": "dft", "known_error": "In our tests on 54 crystals with direct gaps over 1.2 eV, it missed the refractive index measured below the gap by 3% on average, while Abbe numbers were about a quarter too high, and absorption near the edge was often only half the measured."}, "notes": ["If p, d or f levels of Sb form a band edge, spin–orbit coupling mixes them, which can brighten a weak or forbidden transition, though not one that parity forbids.", "Coordinates of k are in the reciprocal axes of the conventional cell."], "caution": "The crystal's structure or ground state is in some doubt; see the notes after the results.", "structure": {"cell": {"a": 7.829, "b": 4.581, "c": 10.985, "beta": 108.64}, "sites": [["Ba", "2e", 0.2207, 0.25, 0.388], ["Ba", "2e", 0.2229, 0.25, 0.9827], ["Sn", "2e", 0.4982, 0.25, 0.7966], ["Sb", "2e", 0.6952, 0.25, 0.3485], ["P", "2e", 0.8293, 0.25, 0.8177]], "relaxed_in": "r²SCAN+rVV10", "starting_structure": "a calculated one from the Alexandria database"}, "values": {"refractive_index_at_long_wavelengths": 3.31, "electronic_permittivity": 10.9, "refractive_index_at_589_nm": 3.86, "refractive_index_at_589_nm_by_polarisation": {"at 14° from c": 3.52, "along b": 3.89, "at 32° from a": 4.15}, "birefringence_at_long_wavelengths": 0.632, "birefringence_at_589_nm": 0.63, "abbe_number": null, "onset_of_direct_absorption_at_1_per_μm_eV": 0.86, "onset_above_band_gap_eV": 0.62, "onset_of_direct_absorption_at_10_per_μm_eV": 1.64, "direct_absorption_at_589_nm_per_μm": 20, "efficiency_of_an_ideal_solar_cell_0.5_μm_thick_by_direct_absorption_percent": 2.0}, "ground_state": {"method": "r²SCAN+rVV10", "program": "dft", "energy_above_hull_meV_per_atom": 45, "magnetic_order": "none"}, "notes_on_the_results": {"notes": ["Every transition is moved up by 0.18 eV, which makes the least direct gap 0.78 eV, as in HSE06. The band gap in HSE06 is 0.24 eV, and without phonons nothing is absorbed between the two.", "The transition across r²SCAN+rVV10's least direct gap, at a point near k = (0.28, 0, −0.25), is weak: its Kane energy 2|p|²/m is 0.05 eV, as a mean over polarisations. The first transition at that point whose mean Kane energy is 1 eV or more lies 0.75 eV higher.", "The polarisations' onsets lie close together: their spread, from where one reaches 1 per μm to where all do, is 0.04 eV.", "Up to 8 eV, the mean ε₂, smoothed by 0.1 eV, has peaks of 13 at 3.1 eV and 11 at 4.1 eV.", "Light of 589 nm lies above the direct gap, so the index there is the real part of a complex one, which we haven't tested and which can change fast with the wavelength. The mean index doesn't rise from 656 nm to 486, where it is 3.70 and 3.54, so it has no Abbe number.", "Sunlight (AM1.5G) offers 69.0 mA/cm² above the band gap of 0.24 eV, of which a film 500 nm thick on a mirror, with no reflection at its front, absorbs 52.9 by direct transitions. With only the radiative loss of a perfect absorber with that gap, a film's efficiency would be 2.0%.", "The onsets share the error of HSE06's gap. In our tests on 27 semiconductors to which it gave under 1 eV, HSE06 missed the measured gap by 0.2 eV on average.", "The remaining notes are on the crystal's structure and ground state.", "In r²SCAN+rVV10, a gap as narrow as this crystal's is often half the real one, or less."]}, "run_times": {"this_property": ["HSE06 single point with band energies, 3 runs (10 atoms, 50 k-points): from 20 s (bands at 6 k-points) to 24 s (bands at 10 k-points) on 32 vCPUs (AMD EPYC), summing to 67 s.", "r²SCAN+rVV10 single point with independent-particle optics (10 atoms, 96 k-points, 48-point k-mesh for the optics, 138 bands, k·p interpolation between the k-points): 84 s on 4 vCPUs (AMD EPYC).", "r²SCAN+rVV10 single point with independent-particle optics (10 atoms, 96 k-points, 1 k-point for the optics, 38 empty bands): 47 s on 4 vCPUs (AMD EPYC).", "Together these used 44 vCPU-minutes."]}}